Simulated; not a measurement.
{"series": "XPS lines: Interstitial F at the interface, for monoclinic HfO₂ between electrodes, by the electrode", "what_changes": "the electrode. The atom with the hole differs too, as each member says", "about": "These values are gathered from the members' own records, and the series may have further members that aren't given here. A pair of members is compared in the methods that have both. The methods disagree on it if two put it in opposite orders, each by more than any stated margin, and it's otherwise too close to tell if one is within that margin. Signs are counted likewise. A percentage is null where the mean size is within the margin. Agreement between methods doesn't show that they're right.", "quantities": [{"quantity": "the added atom's F 1s binding energy from the Fermi level, in eV", "methods_and_checks": ["XPS binding energies by ΔSCF in VASP 6.6.1, with plane waves to 420 eV and PAW potentials, in the meta-GGA r²SCAN, the meta-GGA LAK and the GGA PBEsol, each self-consistent. A binding energy is the total energy with one core electron taken from one atom, less the ground state's, with the atoms held. The valence electrons relax about the hole. The hole is spherical and has no spin, and the other core electrons are frozen, so there are no multiplets, spin–orbit splittings, satellites or widths. The structures were relaxed beforehand in our DFT code's r²SCAN. The runs have the one k-point (¼, ¼, 0), 0.2 eV of Gaussian smearing and no spin. The electron goes to the Fermi level, so the cell stays neutral. The hole's periodic images are removed by this study's own model of a Gaussian charge between grounded plates, with the oxide's calculated optical permittivity. The metal's electrons screen the hole, partly on its own atom, whose gain is counted in the bands within about 1 eV of the Fermi level. Holes are made only in the metal and within about 5.5 Å of it, since in so small a cell a further one and its images can pull the oxide's conduction band down to the Fermi level. The defect has the lowest form that a search found near its site, from starts that were built by rule or proposed by learned potentials. It's named as it was built, and its bonds show what it became. Only a few of the added and near atoms have a hole. Most near ones were picked for a bond to an added atom or for the largest change of their potential in our DFT code, so they aren't typical. The Fermi level sets its charge. Its own images are removed by that model too, with the static permittivity and a charge that is fitted to the far atoms' levels. Each binding energy is calculated as a difference from the same line in a gas, and put on an absolute scale by the measured F 1s at 694.23 eV in HF (as given in Huang, J. Chem. Theory Comput., 20, 7990, 2024). A shift uses no measured value. Against measurements, this study's HSE06 values (r²SCAN's at metals) were off on average by 0.32 eV (28.4%) in 55 shifts of atoms at interfaces or defects (with the right sign in 50 of the 51 of 0.3 eV or more), 0.33 eV (12.1%) in 16 shifts between layers (with the right sign in 16 of the 16 of 0.3 eV or more) and 0.42 eV (42% of a typical shift of 1 eV) in 38 lines counted from another element's or from a metal's Fermi level. Our marks are 25% with nine right signs in ten for each of the first two groups, and 0.5 eV for the third. By those, the first misses. Without GeO₂'s values, whose miss led us to change Ge's PAW file, the first group was 0.29 eV (26.6%) off, and the first misses. 49 more measured values have no calculated one. A measured peak's assignment to a bonding is itself often inferred, and some were measured on another shell, as Ga's and Ge's 3d. As a test of the frozen core, HSE06's shifts between gas molecules were set against all-electron ΔSCF in PySCF: F 1s was, on average over 9 shifts, 0.05 eV (3%) off, mostly too large. Each value is one atom's, in one small model, and atoms of one bonding differ by a few tenths of an eV in a glass. The core is frozen but for the hole."], "members": [{"member": "Pt(111), on the oxide's (010) face: interstitial F, 1.9 Å into the monoclinic HfO₂(010) from the electrode's outer plane at interface 1: F249, added, with bonds to two Hf and one Pt", "r²SCAN": 684.78, "LAK": 684.91, "PBEsol": 684.78}, {"member": "TiN(001) with 3.7 more O per nm², on the oxide's (010) face: interstitial F, 2.6 Å into the monoclinic HfO₂(010) from the electrode's outer plane at interface 1: F297, added, with bonds to two Hf", "note": "With the defect, 4 bonds beyond the defect's own atoms have formed or broken, so the changes include a rearrangement of the stack.", "r²SCAN": 685.05, "LAK": 685.17, "PBEsol": 684.97}, {"member": "TiN(001) with 7.5 more O per nm², on the oxide's (010) face: interstitial F, 0.6 Å outside the electrode's outer plane at interface 1: F305, added, with bonds to three Ti and one Hf", "note": "With the defect, N107 lies 1.3 Å from its own site in the clean stack; 15 bonds beyond the defect's own atoms have formed or broken, so the changes include a rearrangement of the stack.", "r²SCAN": 685.1, "LAK": 685.28, "PBEsol": 684.96}, {"member": "TiN(001), on the oxide's (010) face: interstitial F, 2.0 Å into the monoclinic HfO₂(010) from the electrode's outer plane at interface 1: F289, added, with bonds to two Hf and one Ti", "note": "With the defect, Hf131 lies 2.0 Å from its own site in the clean stack; the added F289 has taken the site of O139, which has moved by 2.3 Å; 14 bonds beyond the defect's own atoms have formed or broken, so the changes include a rearrangement of the stack.", "r²SCAN": 687.06, "LAK": 687.24, "PBEsol": 686.81}], "agreement": {"margin": 0.1, "all methods": {"on_each_member's_sign": {"agree": 4, "disagree": 0}, "on_each_pair's_order": {"agree": 5, "disagree": 0, "too_close_to_tell": 1}}, "LAK against r²SCAN": {"on_each_member's_sign": {"agree": 4, "disagree": 0}, "on_each_pair's_order": {"agree": 5, "disagree": 0, "too_close_to_tell": 1}, "mean_difference": 0.153, "mean_absolute_difference_as_percent_of_the_mean_size": 0.0, "mean_absolute_difference_in_changes_between_members_as_percent_of_their_mean_size": 3.3}, "PBEsol against r²SCAN": {"on_each_member's_sign": {"agree": 4, "disagree": 0}, "on_each_pair's_order": {"agree": 5, "disagree": 0, "too_close_to_tell": 1}, "mean_difference": -0.117, "mean_absolute_difference_as_percent_of_the_mean_size": 0.0, "mean_absolute_difference_in_changes_between_members_as_percent_of_their_mean_size": 11.8}}}, {"quantity": "the change that the defect makes in an atom's Hf 4f binding energy, in eV", "methods_and_checks": ["XPS binding energies by ΔSCF in VASP 6.6.1, with plane waves to 420 eV and PAW potentials, in the meta-GGA r²SCAN, the meta-GGA LAK and the GGA PBEsol, each self-consistent. A binding energy is the total energy with one core electron taken from one atom, less the ground state's, with the atoms held. The valence electrons relax about the hole. The hole is spherical and has no spin, and the other core electrons are frozen, so there are no multiplets, spin–orbit splittings, satellites or widths. The structures were relaxed beforehand in our DFT code's r²SCAN. The runs have the one k-point (¼, ¼, 0), 0.2 eV of Gaussian smearing and no spin. The electron goes to the Fermi level, so the cell stays neutral. The hole's periodic images are removed by this study's own model of a Gaussian charge between grounded plates, with the oxide's calculated optical permittivity. The metal's electrons screen the hole, partly on its own atom, whose gain is counted in the bands within about 1 eV of the Fermi level. Holes are made only in the metal and within about 5.5 Å of it, since in so small a cell a further one and its images can pull the oxide's conduction band down to the Fermi level. The defect has the lowest form that a search found near its site, from starts that were built by rule or proposed by learned potentials. It's named as it was built, and its bonds show what it became. Only a few of the added and near atoms have a hole. Most near ones were picked for a bond to an added atom or for the largest change of their potential in our DFT code, so they aren't typical. The Fermi level sets its charge. Its own images are removed by that model too, with the static permittivity and a charge that is fitted to the far atoms' levels. Each binding energy is calculated as a difference from the same line in a gas. A shift uses no measured value. Against measurements, this study's HSE06 values (r²SCAN's at metals) were off on average by 0.32 eV (28.4%) in 55 shifts of atoms at interfaces or defects (with the right sign in 50 of the 51 of 0.3 eV or more), 0.33 eV (12.1%) in 16 shifts between layers (with the right sign in 16 of the 16 of 0.3 eV or more) and 0.42 eV (42% of a typical shift of 1 eV) in 38 lines counted from another element's or from a metal's Fermi level. Our marks are 25% with nine right signs in ten for each of the first two groups, and 0.5 eV for the third. By those, the first misses. Without GeO₂'s values, whose miss led us to change Ge's PAW file, the first group was 0.29 eV (26.6%) off, and the first misses. 49 more measured values have no calculated one. A measured peak's assignment to a bonding is itself often inferred, and some were measured on another shell, as Ga's and Ge's 3d. As a test of the frozen core, HSE06's shifts between gas molecules were set against all-electron ΔSCF in PySCF: Hf 4f was, on average over 3 shifts, 0.29 eV (21%) too large. Each value is one atom's, in one small model, and atoms of one bonding differ by a few tenths of an eV in a glass. The core is frozen but for the hole."], "members": [{"member": "Pt(111), on the oxide's (010) face: interstitial F, 1.9 Å into the monoclinic HfO₂(010) from the electrode's outer plane at interface 1: Hf93, bonded to the added F, with bonds to six O and one F", "r²SCAN": 0.12, "LAK": 0.14, "PBEsol": 0.1}, {"member": "TiN(001) with 3.7 more O per nm², on the oxide's (010) face: interstitial F, 2.6 Å into the monoclinic HfO₂(010) from the electrode's outer plane at interface 1: Hf130, bonded to the added F, with bonds to five O and one F", "note": "With the defect, 4 bonds beyond the defect's own atoms have formed or broken, so the changes include a rearrangement of the stack.", "r²SCAN": -0.21, "LAK": -0.22, "PBEsol": -0.2}, {"member": "TiN(001) with 3.7 more O per nm², on the oxide's (010) face: interstitial F, 2.6 Å into the monoclinic HfO₂(010) from the electrode's outer plane at interface 1: Hf135, bonded to the added F, with bonds to five O and one F", "note": "With the defect, 4 bonds beyond the defect's own atoms have formed or broken, so the changes include a rearrangement of the stack. In LAK the hole on Hf135 in the clean stack takes much of an electron from the metal, so its line is a well-screened state's, up to about 1 eV under the poorly screened one.", "r²SCAN": -0.13, "LAK": -0.13, "PBEsol": -0.14}, {"member": "TiN(001) with 7.5 more O per nm², on the oxide's (010) face: interstitial F, 0.6 Å outside the electrode's outer plane at interface 1: Hf130, bonded to the added F, with bonds to seven O and one F", "note": "With the defect, N107 lies 1.3 Å from its own site in the clean stack; 15 bonds beyond the defect's own atoms have formed or broken, so the changes include a rearrangement of the stack.", "r²SCAN": 0.25, "LAK": 0.25, "PBEsol": 0.23}, {"member": "TiN(001), on the oxide's (010) face: interstitial F, 2.0 Å into the monoclinic HfO₂(010) from the electrode's outer plane at interface 1: Hf131, bonded to the added F, with bonds to four O and one F", "note": "With the defect, Hf131 lies 2.0 Å from its own site in the clean stack; the added F289 has taken the site of O139, which has moved by 2.3 Å; 14 bonds beyond the defect's own atoms have formed or broken, so the changes include a rearrangement of the stack. In r²SCAN, LAK and PBEsol the hole on Hf131 with the defect takes much of an electron from the metal, so its line is a well-screened state's, up to about 1 eV under the poorly screened one. In r²SCAN, LAK and PBEsol the hole on Hf131 in the clean stack takes much of an electron from the metal, so its line is a well-screened state's, up to about 1 eV under the poorly screened one.", "r²SCAN": 1.06, "LAK": 1.0, "PBEsol": 1.05}], "agreement": {"margin": 0.1, "all methods": {"on_each_member's_sign": {"agree": 4, "disagree": 0, "too_close_to_tell": 1}, "on_each_pair's_order": {"agree": 9, "disagree": 0, "too_close_to_tell": 1}}, "LAK against r²SCAN": {"on_each_member's_sign": {"agree": 5, "disagree": 0}, "on_each_pair's_order": {"agree": 9, "disagree": 0, "too_close_to_tell": 1}, "mean_difference": -0.01, "mean_absolute_difference_as_percent_of_the_mean_size": 5.1, "mean_absolute_difference_in_changes_between_members_as_percent_of_their_mean_size": 5.8}, "PBEsol against r²SCAN": {"on_each_member's_sign": {"agree": 4, "disagree": 0, "too_close_to_tell": 1}, "on_each_pair's_order": {"agree": 9, "disagree": 0, "too_close_to_tell": 1}, "mean_difference": -0.01, "mean_absolute_difference_as_percent_of_the_mean_size": 4.0, "mean_absolute_difference_in_changes_between_members_as_percent_of_their_mean_size": 2.4}}}, {"quantity": "the change that the defect makes in an atom's O 1s binding energy, in eV", "methods_and_checks": ["XPS binding energies by ΔSCF in VASP 6.6.1, with plane waves to 420 eV and PAW potentials, in the meta-GGA r²SCAN, the meta-GGA LAK and the GGA PBEsol, each self-consistent. A binding energy is the total energy with one core electron taken from one atom, less the ground state's, with the atoms held. The valence electrons relax about the hole. The hole is spherical and has no spin, and the other core electrons are frozen, so there are no multiplets, spin–orbit splittings, satellites or widths. The structures were relaxed beforehand in our DFT code's r²SCAN. The runs have the one k-point (¼, ¼, 0), 0.2 eV of Gaussian smearing and no spin. The electron goes to the Fermi level, so the cell stays neutral. The hole's periodic images are removed by this study's own model of a Gaussian charge between grounded plates, with the oxide's calculated optical permittivity. The metal's electrons screen the hole, partly on its own atom, whose gain is counted in the bands within about 1 eV of the Fermi level. Holes are made only in the metal and within about 5.5 Å of it, since in so small a cell a further one and its images can pull the oxide's conduction band down to the Fermi level. The defect has the lowest form that a search found near its site, from starts that were built by rule or proposed by learned potentials. It's named as it was built, and its bonds show what it became. Only a few of the added and near atoms have a hole. Most near ones were picked for a bond to an added atom or for the largest change of their potential in our DFT code, so they aren't typical. The Fermi level sets its charge. Its own images are removed by that model too, with the static permittivity and a charge that is fitted to the far atoms' levels. Each binding energy is calculated as a difference from the same line in a gas, and put on an absolute scale by the measured O 1s at 539.9 eV in H₂O (as given in Huang, J. Chem. Theory Comput., 20, 7990, 2024). A shift uses no measured value. Against measurements, this study's HSE06 values (r²SCAN's at metals) were off on average by 0.32 eV (28.4%) in 55 shifts of atoms at interfaces or defects (with the right sign in 50 of the 51 of 0.3 eV or more), 0.33 eV (12.1%) in 16 shifts between layers (with the right sign in 16 of the 16 of 0.3 eV or more) and 0.42 eV (42% of a typical shift of 1 eV) in 38 lines counted from another element's or from a metal's Fermi level. Our marks are 25% with nine right signs in ten for each of the first two groups, and 0.5 eV for the third. By those, the first misses. Without GeO₂'s values, whose miss led us to change Ge's PAW file, the first group was 0.29 eV (26.6%) off, and the first misses. 49 more measured values have no calculated one. A measured peak's assignment to a bonding is itself often inferred, and some were measured on another shell, as Ga's and Ge's 3d. Of the shifts in the first two groups, O's 12 were 0.50 eV (32.1%) off. As a test of the frozen core, HSE06's shifts between gas molecules were set against all-electron ΔSCF in PySCF: O 1s was, on average over 15 shifts, 0.02 eV (1%) off. Each value is one atom's, in one small model, and atoms of one bonding differ by a few tenths of an eV in a glass. The core is frozen but for the hole."], "members": [{"member": "Pt(111), on the oxide's (010) face: interstitial F, 1.9 Å into the monoclinic HfO₂(010) from the electrode's outer plane at interface 1: O105, 2.5 Å from the defect's centre, with bonds to four Hf", "r²SCAN": -0.26, "LAK": -0.25, "PBEsol": -0.24}, {"member": "TiN(001) with 3.7 more O per nm², on the oxide's (010) face: interstitial F, 2.6 Å into the monoclinic HfO₂(010) from the electrode's outer plane at interface 1: O123, 2.5 Å from the defect's centre, with bonds to one Hf and one Ti", "note": "With the defect, 4 bonds beyond the defect's own atoms have formed or broken, so the changes include a rearrangement of the stack.", "r²SCAN": -0.57, "LAK": -0.59, "PBEsol": -0.55}, {"member": "TiN(001), on the oxide's (010) face: interstitial F, 2.0 Å into the monoclinic HfO₂(010) from the electrode's outer plane at interface 1: O127, 3.0 Å from the defect's centre, with bonds to two Hf and one Ti", "note": "With the defect, Hf131 lies 2.0 Å from its own site in the clean stack; the added F289 has taken the site of O139, which has moved by 2.3 Å; 14 bonds beyond the defect's own atoms have formed or broken, so the changes include a rearrangement of the stack.", "r²SCAN": -0.76, "LAK": -0.75, "PBEsol": -0.74}], "agreement": {"margin": 0.1, "all methods": {"on_each_member's_sign": {"agree": 3, "disagree": 0}, "on_each_pair's_order": {"agree": 3, "disagree": 0}}, "LAK against r²SCAN": {"on_each_member's_sign": {"agree": 3, "disagree": 0}, "on_each_pair's_order": {"agree": 3, "disagree": 0}, "mean_difference": 0.0, "mean_absolute_difference_as_percent_of_the_mean_size": 2.5, "mean_absolute_difference_in_changes_between_members_as_percent_of_their_mean_size": 6.0}, "PBEsol against r²SCAN": {"on_each_member's_sign": {"agree": 3, "disagree": 0}, "on_each_pair's_order": {"agree": 3, "disagree": 0}, "mean_difference": 0.02, "mean_absolute_difference_as_percent_of_the_mean_size": 3.8, "mean_absolute_difference_in_changes_between_members_as_percent_of_their_mean_size": 0.0}}}, {"quantity": "the change that the defect makes in an atom's Ti 2p binding energy, in eV", "methods_and_checks": ["XPS binding energies by ΔSCF in VASP 6.6.1, with plane waves to 420 eV and PAW potentials, in the meta-GGA r²SCAN, the meta-GGA LAK and the GGA PBEsol, each self-consistent. A binding energy is the total energy with one core electron taken from one atom, less the ground state's, with the atoms held. The valence electrons relax about the hole. The hole is spherical and has no spin, and the other core electrons are frozen, so there are no multiplets, spin–orbit splittings, satellites or widths. The structures were relaxed beforehand in our DFT code's r²SCAN. The runs have the one k-point (¼, ¼, 0), 0.2 eV of Gaussian smearing and no spin. The electron goes to the Fermi level, so the cell stays neutral. The hole's periodic images are removed by this study's own model of a Gaussian charge between grounded plates, with the oxide's calculated optical permittivity. The metal's electrons screen the hole, partly on its own atom, whose gain is counted in the bands within about 1 eV of the Fermi level. Holes are made only in the metal and within about 5.5 Å of it, since in so small a cell a further one and its images can pull the oxide's conduction band down to the Fermi level. The defect has the lowest form that a search found near its site, from starts that were built by rule or proposed by learned potentials. It's named as it was built, and its bonds show what it became. Only a few of the added and near atoms have a hole. Most near ones were picked for a bond to an added atom or for the largest change of their potential in our DFT code, so they aren't typical. The Fermi level sets its charge. Its own images are removed by that model too, with the static permittivity and a charge that is fitted to the far atoms' levels. Each binding energy is calculated as a difference from the same line in a gas, and put on an absolute scale by the measured Ti 2p₃/₂ at 465.4 eV in TiCl₄ (as given in Kahk, Faraday Discuss., 236, 364, 2022). A shift uses no measured value. Against measurements, this study's HSE06 values (r²SCAN's at metals) were off on average by 0.32 eV (28.4%) in 55 shifts of atoms at interfaces or defects (with the right sign in 50 of the 51 of 0.3 eV or more), 0.33 eV (12.1%) in 16 shifts between layers (with the right sign in 16 of the 16 of 0.3 eV or more) and 0.42 eV (42% of a typical shift of 1 eV) in 38 lines counted from another element's or from a metal's Fermi level. Our marks are 25% with nine right signs in ten for each of the first two groups, and 0.5 eV for the third. By those, the first misses. Without GeO₂'s values, whose miss led us to change Ge's PAW file, the first group was 0.29 eV (26.6%) off, and the first misses. 49 more measured values have no calculated one. A measured peak's assignment to a bonding is itself often inferred, and some were measured on another shell, as Ga's and Ge's 3d. As a test of the frozen core, HSE06's shifts between gas molecules were set against all-electron ΔSCF in PySCF: Ti 2p was, in one shift, 0.29 eV (7%) too large. Each value is one atom's, in one small model, and atoms of one bonding differ by a few tenths of an eV in a glass. The core is frozen but for the hole."], "members": [{"member": "TiN(001) with 7.5 more O per nm², on the oxide's (010) face: interstitial F, 0.6 Å outside the electrode's outer plane at interface 1: Ti112, bonded to the added F, with bonds to three N, three O and one F", "note": "With the defect, N107 lies 1.3 Å from its own site in the clean stack; 15 bonds beyond the defect's own atoms have formed or broken, so the changes include a rearrangement of the stack.", "r²SCAN": -0.17, "LAK": -0.18, "PBEsol": -0.18}, {"member": "TiN(001), on the oxide's (010) face: interstitial F, 2.0 Å into the monoclinic HfO₂(010) from the electrode's outer plane at interface 1: Ti120, bonded to the added F, with bonds to five N and one F", "note": "With the defect, Hf131 lies 2.0 Å from its own site in the clean stack; the added F289 has taken the site of O139, which has moved by 2.3 Å; 14 bonds beyond the defect's own atoms have formed or broken, so the changes include a rearrangement of the stack.", "r²SCAN": -0.07, "LAK": -0.07, "PBEsol": -0.06}], "agreement": {"margin": 0.1, "all methods": {"on_each_member's_sign": {"agree": 1, "disagree": 0, "too_close_to_tell": 1}, "on_each_pair's_order": {"agree": 0, "disagree": 0, "too_close_to_tell": 1}}, "LAK against r²SCAN": {"on_each_member's_sign": {"agree": 1, "disagree": 0, "too_close_to_tell": 1}, "on_each_pair's_order": {"agree": 0, "disagree": 0, "too_close_to_tell": 1}, "mean_difference": -0.005, "mean_absolute_difference_as_percent_of_the_mean_size": 4.2, "mean_absolute_difference_in_changes_between_members_as_percent_of_their_mean_size": null}, "PBEsol against r²SCAN": {"on_each_member's_sign": {"agree": 1, "disagree": 0, "too_close_to_tell": 1}, "on_each_pair's_order": {"agree": 0, "disagree": 0, "too_close_to_tell": 1}, "mean_difference": 0.0, "mean_absolute_difference_as_percent_of_the_mean_size": 8.3, "mean_absolute_difference_in_changes_between_members_as_percent_of_their_mean_size": null}}}]}